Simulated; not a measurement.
{"formula": "Cu2HfSeS2", "space_group": "C2/m", "property": "spin–orbit splittings at the band edges", "method": {"name": "r²SCAN with spin–orbit coupling", "program": "dft", "known_error": "In our tests on 11 semiconductors with no atom heavier than tellurium, r²SCAN's split-off energies were typically 5% under the measured ones (in Carrier and Wei, arXiv:cond-mat/0403409), while its gaps are usually too narrow, and its spin splittings have had only one test against measurement (Sakano et al., arXiv:1205.3005)."}, "notes": ["The bands, and so the gap, were made self-consistent with spin–orbit coupling, with no atom moved.", "The crystal has an inversion, which with time reversal keeps every level twofold, so no band's spins are split.", "Coordinates of k are in the reciprocal axes of the conventional cell.", "The remaining notes are on the crystal's structure and ground state.", "r²SCAN puts Cu's and Ag's filled d levels too high, so such a compound's gap is typically 0.6 to 1.1 eV too narrow, and can close."], "structure": {"cell": {"a": 18.426, "b": 3.763, "c": 6.621, "beta": 94.85}, "sites": [["Cu", "4i", 0.0403, 0, 0.1673], ["Cu", "4i", 0.2936, 0, 0.5368], ["Hf", "4i", 0.3493, 0, 0.951], ["Se", "4i", 0.4201, 0, 0.6309], ["S", "4i", 0.0885, 0, 0.8545], ["S", "4i", 0.2437, 0, 0.215]], "relaxed_in": "r²SCAN", "starting_structure": "a calculated one from the Open Quantum Materials Database"}, "values": {"r²SCAN_gap_without_the_coupling_eV": 0.51, "r²SCAN_gap_with_the_coupling_eV": 0.51, "valence_top_at": "zone-boundary point k = (1, 0, 0)", "conduction_bottom_at": "zone-boundary point k = (0, 0, 0.5)", "valence_spin_splitting_meV": 0, "valence_spin_splitting_coefficient_α_eV_Å": 0, "conduction_spin_splitting_meV": 0, "conduction_spin_splitting_coefficient_α_eV_Å": 0}, "ground_state": {"method": "r²SCAN", "program": "dft", "energy_above_hull_meV_per_atom": 24, "magnetic_order": "none"}, "notes_on_the_results": {"notes": ["Without the coupling, neither edge is a threefold level that lies clear of the other bands, so no split-off energy is given."]}, "run_times": {"this_property": ["r²SCAN+SOC single point with band energies (12 atoms, 80 k-points, with a search for the band edges over many further k-points): 20 s on 16 vCPUs (AMD EPYC)."]}}